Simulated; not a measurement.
{"formula": "Ba2Ge2Bi", "space_group": "P4/mbm", "property": "electric field gradients and quadrupole couplings", "method": {"name": "r²SCAN+rVV10", "program": "dft", "known_error": "In our tests on 74 crystals, 83 quadrupole couplings of various elements lay typically 10% from the measured ones, and within 25% four times in five, though small ones can be far off."}, "notes": ["The gradients are for atoms at rest. Vzz is the tensor's principal value of largest size. A coupling is the size of eQVzz/h, for the isotope's tabulated quadrupole moment Q (Stone, IAEA, INDC(NDS)-0833, 2021, and for Bi arXiv:2503.19488). The gradients are calculated with harder PAW data than usual, which can change the gradients at elements other than Bi by about a tenth.", "Spin–orbit coupling is left out, which can move the gradients at and beside Bi. In our tests it moved some heavy elements' by next to nothing, and Bi's in Bi₂Se₃ by over half."], "caution": "Some of these results are doubtful; see the notes after them.", "structure": {"cell": {"a": 8.032, "c": 4.94}, "sites": [["Ba", "4g", 0.1822, 0.6822, 0], ["Ge", "4h", 0.39, 0.89, 0.5], ["Bi", "2b", 0, 0, 0.5]], "relaxed_in": "r²SCAN+rVV10", "starting_structure": "a calculated one from the Alexandria database"}, "values": {"sites": {"Ba": {"Vzz_1e21_V_per_m2": 8.81, "asymmetry": 0.06, "isotope": "137Ba", "quadrupole_coupling_size_MHz": 50.3, "highest_NQR_line_MHz": 25.2}, "Ge": {"Vzz_1e21_V_per_m2": -10.5, "asymmetry": 0.68, "isotope": "73Ge", "quadrupole_coupling_size_MHz": 49.7, "highest_NQR_line_MHz": 7.96}, "Bi": {"Vzz_1e21_V_per_m2": -90.1, "asymmetry": 0.0, "Vzz_axis": "along c", "isotope": "209Bi", "quadrupole_coupling_size_MHz": 919, "highest_NQR_line_MHz": 153}}}, "ground_state": {"method": "r²SCAN+rVV10", "program": "dft", "energy_above_hull_meV_per_atom": 114, "magnetic_order": "none"}, "notes_on_the_results": {"notes": ["By Löwdin's projections, Bi's p orbital along the axis of Vzz holds 1.33 electrons, and the two across it 0.92 each on average. These counts move charge from anions to cations, so they compare only between sites with like neighbours, and to about 0.03 electron. In our tests such counts followed large changes of a gradient, but not always those of about 10%.", "At Ba and Ge, a coarser mesh of k-points may change the gradient by up to a quarter, or by 0.04 × 10²¹ V/m² where it is small."]}, "run_times": {"this_property": ["r²SCAN+rVV10 single point with electric field gradients, 2 runs (10 atoms, 800 eV cutoff): 35 s (576 k-points) and 1.9 min (1,200 k-points) on 16 vCPUs (Intel Xeon).", "r²SCAN+rVV10 single point (10 atoms, 252 k-points): 55 s on 4 vCPUs (Intel Xeon).", "Together these used 44 vCPU-minutes."]}}